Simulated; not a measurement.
{"formula": "Rb2TeI6", "space_group": "P4/mnc", "property": "band gap", "method": {"name": "HSE06, without phonons or spin–orbit coupling, but for the values that name the coupling", "program": "dft", "known_error": "In our tests on 150 semiconductors to which it gave 1 to 4 eV, HSE06 missed the measured gap by 0.3 eV on average, and was up to about 1 eV too narrow in ionic ones."}, "notes": ["The change that spin–orbit coupling makes to the gap is from HSE06 made self-consistent with it.", "HSE06's band edges weren't searched for again with the coupling, so its gap with that may really be narrower.", "In our tests on 16 gaps under 4 eV, HSE06 with the coupling was 0.2 eV narrower than measured on average, and it can be 1 eV narrower in an ionic crystal."], "caution": "The crystal's structure or ground state is in some doubt; see the notes after the results.", "values": {"band_gap_eV": 1.97, "gap_type": "indirect", "valence_top_at": "A", "conduction_bottom_at": "R", "least_direct_gap_eV": 2.32, "least_direct_gap_at": "R", "band_gap_with_spin_orbit_eV": 1.76, "least_direct_gap_with_spin_orbit_eV": 1.99}, "measured": ["Measured: optical gap 1.43 eV (optical)."], "structure": {"cell": {"a": 7.939, "c": 12.162}, "sites": [["Rb", "4d", 0, 0.5, 0.25], ["Te", "2a", 0, 0, 0], ["I", "4e", 0, 0, 0.2432], ["I", "8h", 0.2051, 0.3095, 0]], "relaxed_in": "r²SCAN+rVV10", "starting_structure": "a calculated one from the Materials Project"}, "ground_state": {"method": "r²SCAN+rVV10", "program": "dft", "energy_above_hull_meV_per_atom": 0, "band_gap_eV": 1.63, "band_gap_with_spin_orbit_eV": 1.44, "magnetic_order": "none"}, "notes_on_the_results": {"notes": ["The remaining notes are on the crystal's structure and ground state.", "The ground state's band edges weren't searched for again with spin–orbit coupling, so its gap with that may be too wide."]}, "run_times": {"this_property": ["HSE06 single point with band energies (18 atoms, 18 k-points, bands at 5 k-points): 47 s on 32 vCPUs (AMD EPYC).", "HSE06 single point with band energies (18 atoms, 8 k-points, bands at 2 k-points): 30 s on 16 vCPUs (AMD EPYC).", "HSE06+SOC single point with band energies (18 atoms, 8 k-points, bands at 2 k-points): 2.4 min on 32 vCPUs (AMD EPYC).", "Together these used 1.8 vCPU-hours."]}}